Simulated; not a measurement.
{"formula": "Cu2MnO4", "space_group": "I4_1/amd", "property": "relaxed structure and formation energy", "method": {"name": "r²SCAN+U (U = 1.7 eV on Mn)", "program": "dft", "known_error": "On oxides and halides with a U in our tests, it missed measured formation enthalpies by 0.03 eV per atom and volumes by 1% on average. Its competing phases and elements may have used any of our builds. Put on one zero, their energies agreed within 0.13 meV per atom in nine of ten, but about one magnetic run in fifty ended in another state."}, "notes": ["A learned potential took the relaxation's first steps, and DFT finished it. No distortion of lower symmetry was looked for, except any that an order of spins or orbitals brings, so the crystal may be unstable against one.", "The hull is built from a list of measured and predicted phases of these elements, in the same method. Most of those were relaxed by a learned potential and then loosely by DFT, which in a few left the potential's cell as it was.", "The energies of the metals with a U, and of O₂, F₂ and Cl₂, each have a shift that is fitted to measured formation enthalpies.", "The formation energy is relative to fcc Cu, Mn's fitted energy and O₂'s fitted energy.", "Our list of phases has no other structure of this formula, so none was compared.", "r²SCAN binds monovalent Cu in oxides too weakly against divalent Cu and the metal, by about 0.1 eV for each Cu atom in our test against measurement. So it makes Cu₂O unstable against CuO and Cu, though the real one is stable.", "In our tests on oxides of divalent Mn or Ni, the gap in r²SCAN with a U was mostly too narrow, by up to 1.8 eV.", "r²SCAN+U can choose the wrong magnetic order, or give one to a crystal that really has none."], "caution": "Some of these results are doubtful; see the notes after them.", "structure": {"origin_choice": 2, "cell": {"a": 5.472, "c": 10.661}, "sites": [["Cu", "8c", 0, 0, 0], ["Mn", "4b", 0, 0.25, 0.375], ["O", "16h", 0, 0.0251, 0.7459]], "relaxed_in": "r²SCAN+U (U = 1.7 eV on Mn)", "before_relaxation": {"source": "a calculated one from the Alexandria database", "space_group": "I4_1/amd", "origin_choice": 2, "cell": {"a": 5.517, "c": 11.195}, "sites": [["Cu", "8c", 0, 0, 0], ["Mn", "4b", 0, 0.25, 0.375], ["O", "16h", 0, 0.0247, 0.7477]]}}, "values": {"formation_energy_eV_per_atom": -1.104, "energy_above_hull_meV_per_atom": 165, "band_gap_eV": 0.34, "gap_is_direct": false, "least_direct_gap_eV": 0.38, "density_g_per_cm3": 5.12, "volume_Å3_per_atom": 11.4, "magnetic_order": "antiferromagnetic", "kind_of_order_is_decided_in_this_method": true, "net_moment_μB_per_formula_unit": 0.0, "dimensions_of_bonding": 3, "is_polar": false, "nearest_neighbours_Å": {"Cu–O": 1.84, "Mn–O": 1.98}, "neighbours": {"Cu": "4 O at 1.84 Å [CuO₄ square, angles 84 to 96°]", "Mn": "4 O at 1.98 Å [MnO₄ tetrahedron, angles 99 to 115°]", "O": "2 Cu at 1.84 Å and 1 Mn at 1.98 Å"}, "shortest_distances_of_other_pairs_Å": {"Cu–Cu": 2.74, "Cu–Mn": 3.34, "Mn–Mn": 3.82}, "lowest_mixture_of_other_formulas": [{"formula": "CuO", "space_group": "C2/c", "share_of_atoms": 0.571, "formation_energy_eV_per_atom": -0.845, "structure_is_from": "the Materials Project"}, {"formula": "MnO2", "space_group": "P4_2/mnm", "share_of_atoms": 0.429, "formation_energy_eV_per_atom": -1.836, "structure_is_from": "the Materials Project"}], "energy_above_that_mixture_meV_per_atom": 165}, "notes_on_the_results": {"notes": ["In a separate calculation of its elastic constants at 0 K, a strain lowered the structure's energy, so it came out mechanically unstable. These values are for it undistorted.", "Through its 4 O, Cu shares edges with 2 Cu, and corners with 4 Mn. Through its 4 O, Mn shares corners with 8 Cu.", "Occupations of the d shells' natural orbitals, out of 1 for each spin, with U = 1.7 eV on Mn: Mn, majority 0.99, 0.98, 0.97, 0.91 × 2 and minority 0.10 × 2, 0.09, 0.06, 0.03.", "The electrons with a U may settle in several states, and this is the lowest that a search found in this cell.", "The band gap is indirect, from Γ to the zone-boundary point k = (0.5, 0.5, 0.5). The least direct gap lies at the zone-boundary point k = (0.5, 0.5, 0.5). Here k is in the reciprocal axes of the conventional cell."]}, "run_times": {"relaxation_and_ground_state": ["The learned potential PET-OMat, first guess at the structure, which DFT may not use (14 atoms): 8 s on 4 vCPUs (AMD EPYC).", "r²SCAN+U single point, 10 runs (14 atoms, spin-polarised): from 8 s (75 k-points, light settings) to 31 s (245 k-points) on 4 vCPUs (AMD EPYC), summing to 2.3 min.", "r²SCAN+U single point, 4 runs (28 atoms, 64 k-points, spin-polarised, light settings): 14 to 22 s each on 16 vCPUs (AMD EPYC), summing to 71 s.", "r²SCAN+U search for the lowest filling of the orbitals, 2 runs (14 atoms, 16 k-points, spin-polarised, light settings): 9 to 18 s each on 4 vCPUs (AMD EPYC).", "r²SCAN+U relaxation, 2 runs (14 atoms, 147 k-points, spin-polarised): 14 s (7 steps) and 17 s (5 steps) on 16 vCPUs (AMD EPYC).", "r²SCAN+U single point with band energies (14 atoms, 245 k-points, bands at 91 k-points, spin-polarised): 17 s on 16 vCPUs (AMD EPYC).", "r²SCAN+U single point with band energies (14 atoms, 245 k-points, bands at 6 k-points, spin-polarised): 26 s on 4 vCPUs (AMD EPYC).", "Together these used 45 vCPU-minutes."]}}